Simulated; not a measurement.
{"material": "amorphous Si₀.₉Sc₀.₁O₁.₉₅ on monolayer WS₂", "family": "amorphous insulators on monolayer channels", "design": {"channel": "WS2", "host": "Si", "guest": "Sc", "share": 0.1, "nitrogen": 0}, "what": "one cell of amorphous Si₀.₉Sc₀.₁O₁.₉₅", "formula": "Sc4O76Si35", "method": "Quenched from the melt with the learned potential PET-MAD, which also gave the vibrations, and relaxed with its cell in r²SCAN (our DFT code). The gap with vibrations is from one snapshot, so its difference from the gap at rest is noisy. A gap is at Γ. It passes over one filled level for every 20 anions, and up to as many empty ones that are spread over fewer than ten atoms. The optical permittivity is from r²SCAN in VASP.", "check_against_measurements": {"summary": "This method failed its check, against 20 barriers for holes by photoemission on MoS₂ and WS₂ of one or more layers. A change of insulator was 1.31 eV off (root mean square), where 0.5 was allowed and predicting no change gives 1.28. The values were 1.0 eV off, and the worst, one each of TiO₂ and ZnO, 2.5 eV. Three changes of channel on silica were 0.95 eV off, against 0.57. Six conduction edges by internal photoemission were from 0.4 eV too low to 1.4 eV too high. These figures are from before hydrogen was tethered to the anions in the melt. The channel's gap, which the barrier for electrons subtracts, is unchecked, as are the density, the permittivity and the bonds.", "properties": {}}, "caveats": ["By our own rule, a cell is partly crystallised if its cations' strongest Bragg peak is over half a perfect crystal's. Glassy ones have 0.15 to 0.4 of it, and some lie between.", "The hybrid's gaps of these glasses can miss those of real films by about 2 eV either way. Silica's is 9.9 eV against a measured 8.9 (Afanas'ev and Stesmans, 2000)."], "quench_ps": 13.8, "partly_crystallised": false, "density_g_cm3": 2.353, "optical_permittivity_zz": 2.275, "gap_ev": {"r2scan": 5.732, "hse06": 7.128, "dielectric_dependent_pbe0": 10.103, "dielectric_dependent_pbe0_with_vibrations": 8.914}, "cations": {"Sc": {"anions_around": 5.25, "median_bond_angstrom": 2.051}, "Si": {"anions_around": 4.0, "median_bond_angstrom": 1.621}}, "largest_force_left_ev_angstrom": 0.036, "structure_from_learned_potential": {"lattice_angstrom": [[11.896, 0.0, 0.0], [0.0, 11.896, 0.0], [0.0, 0.0, 11.896]], "sites_fractional": [["Si", 0.5865, 0.371, 0.5721], ["Si", 0.4762, 0.8958, 0.3359], ["Si", 0.822, 0.2695, 0.2029], ["Sc", 0.0444, 0.5616, 0.5504], ["Si", 0.7976, 0.8278, 0.8708], ["O", 0.2078, 0.5707, 0.1326], ["O", 0.9542, 0.1453, 0.4532], ["O", 0.542, 0.8381, 0.0075], ["Si", 0.9441, 0.6282, 0.7854], ["O", 0.4712, 0.0466, 0.9373], ["O", 0.3954, 0.4488, 0.3362], ["O", 0.1825, 0.3679, 0.241], ["Si", 0.4712, 0.4576, 0.2229], ["O", 0.5946, 0.6571, 0.3979], ["O", 0.5048, 0.1249, 0.1364], ["O", 0.2389, 0.3946, 0.9542], ["O", 0.4121, 0.8551, 0.4478], ["O", 0.149, 0.0207, 0.9735], ["O", 0.2007, 0.5535, 0.3609], ["Sc", 0.1849, 0.7527, 0.7637], ["O", 0.0655, 0.85, 0.721], ["Si", 0.5238, 0.625, 0.5102], ["Sc", 0.1721, 0.6277, 0.9832], ["Si", 0.7324, 0.9409, 0.3432], ["O", 0.9363, 0.975, 0.0931], ["O", 0.2518, 0.3801, 0.7328], ["Si", 0.2203, 0.2507, 0.3012], ["O", 0.1272, 0.8825, 0.1482], ["O", 0.8481, 0.3934, 0.2523], ["Si", 0.3703, 0.3796, 0.9948], ["O", 0.9953, 0.9814, 0.3039], ["Si", 0.8202, 0.732, 0.274], ["Si", 0.7752, 0.2493, 0.7064], ["O", 0.8958, 0.3064, 0.6929], ["O", 0.6697, 0.8165, 0.8212], ["O", 0.6386, 0.33, 0.4516], ["O", 0.4623, 0.9586, 0.6428], ["Si", 0.5784, 0.6864, 0.2637], ["O", 0.1986, 0.6127, 0.6536], ["Si", 0.1918, 0.9035, 0.0294], ["O", 0.2839, 0.449, 0.5387], ["Si", 0.1859, 0.3292, 0.8455], ["O", 0.7821, 0.8548, 0.0038], ["Si", 0.4216, 0.5717, 0.8454], ["Si", 0.2773, 0.5028, 0.666], ["O", 0.7719, 0.2132, 0.8392], ["O", 0.6995, 0.7167, 0.2082], ["O", 0.7799, 0.029, 0.4325], ["O", 0.3051, 0.6323, 0.8828], ["Si", 0.9203, 0.4937, 0.3107], ["Si", 0.4312, 0.1253, 0.2502], ["O", 0.4034, 0.9968, 0.2833], ["O", 0.0537, 0.3515, 0.8482], ["O", 0.5723, 0.3712, 0.2407], ["O", 0.3926, 0.4207, 0.1202], ["O", 0.6746, 0.3347, 0.6711], ["Si", 0.8614, 0.0777, 0.5294], ["O", 0.2648, 0.9871, 0.7972], ["O", 0.3185, 0.1946, 0.2239], ["O", 0.0468, 0.0588, 0.7782], ["O", 0.0573, 0.4375, 0.6488], ["O", 0.3003, 0.8464, 0.638], ["O", 0.5207, 0.5811, 0.2003], ["O", 0.9695, 0.473, 0.4328], ["O", 0.3921, 0.6182, 0.4696], ["O", 0.0228, 0.5208, 0.2242], ["O", 0.5315, 0.649, 0.8638], ["O", 0.2915, 0.0979, 0.6137], ["Si", 0.8009, 0.9661, 0.0805], ["Si", 0.4945, 0.161, 0.0068], ["Si", 0.3286, 0.9857, 0.6752], ["O", 0.9281, 0.9844, 0.603], ["O", 0.8596, 0.709, 0.8544], ["O", 0.7152, 0.2187, 0.2711], ["O", 0.4901, 0.7898, 0.2521], ["O", 0.7492, 0.9637, 0.2079], ["O", 0.4361, 0.8485, 0.8426], ["Si", 0.5534, 0.7815, 0.8799], ["Si", 0.9742, 0.3999, 0.7471], ["Si", 0.4309, 0.8391, 0.5803], ["Si", 0.1561, 0.5018, 0.236], ["O", 0.4683, 0.3111, 0.5943], ["O", 0.8475, 0.6085, 0.3178], ["O", 0.1694, 0.7961, 0.9488], ["O", 0.8993, 0.4995, 0.8022], ["O", 0.9205, 0.1808, 0.2302], ["O", 0.9297, 0.7856, 0.2082], ["O", 0.5076, 0.185, 0.3464], ["O", 0.4454, 0.4558, 0.9118], ["O", 0.2081, 0.1961, 0.8437], ["O", 0.3936, 0.2476, 0.9821], ["O", 0.5739, 0.5101, 0.5626], ["Si", 0.7381, 0.1984, 0.9702], ["Si", 0.4366, 0.9181, 0.9644], ["Sc", 0.3161, 0.2592, 0.577], ["Si", 0.999, 0.9042, 0.1912], ["O", 0.0693, 0.634, 0.8454], ["O", 0.1198, 0.1613, 0.3028], ["O", 0.5997, 0.9393, 0.3686], ["O", 0.7919, 0.8215, 0.3729], ["O", 0.3281, 0.9125, 0.0449], ["O", 0.7813, 0.1465, 0.6164], ["O", 0.8015, 0.2738, 0.0662], ["Si", 0.9952, 0.1179, 0.3251], ["Si", 0.1636, 0.0677, 0.8468], ["O", 0.869, 0.9245, 0.8071], ["O", 0.5143, 0.7322, 0.599], ["Si", 0.6086, 0.2757, 0.3316], ["O", 0.7519, 0.069, 0.0084], ["Si", 0.9763, 0.9515, 0.7259], ["Si", 0.317, 0.5166, 0.4223], ["O", 0.6055, 0.2276, 0.971], ["O", 0.9532, 0.6516, 0.6523], ["O", 0.2652, 0.2657, 0.4259], ["O", 0.3992, 0.5416, 0.7135]]}, "structure_after_r2scan": {"lattice_angstrom": [[12.071, 0.023, 0.076], [0.023, 11.909, 0.02], [0.076, 0.02, 11.676]], "sites_fractional": [["Si", 0.586, 0.3736, 0.5739], ["Si", 0.48, 0.9003, 0.3352], ["Si", 0.821, 0.2713, 0.2014], ["Sc", 0.0488, 0.5623, 0.5483], ["Si", 0.7954, 0.8242, 0.8693], ["O", 0.2108, 0.5719, 0.1376], ["O", 0.9532, 0.1493, 0.4477], ["O", 0.5409, 0.8325, 0.0099], ["Si", 0.9477, 0.6278, 0.7886], ["O", 0.472, 0.0407, 0.9386], ["O", 0.3937, 0.4499, 0.3353], ["O", 0.1814, 0.3684, 0.2429], ["Si", 0.4708, 0.4601, 0.2205], ["O", 0.5906, 0.6589, 0.396], ["O", 0.5072, 0.1289, 0.1367], ["O", 0.2375, 0.387, 0.9605], ["O", 0.4155, 0.8555, 0.4474], ["O", 0.1527, 0.0211, 0.9818], ["O", 0.1982, 0.5521, 0.3675], ["Sc", 0.1831, 0.7543, 0.763], ["O", 0.0643, 0.8499, 0.7195], ["Si", 0.5202, 0.6259, 0.5108], ["Sc", 0.1734, 0.6294, 0.9869], ["Si", 0.7321, 0.9413, 0.3446], ["O", 0.9375, 0.9704, 0.0862], ["O", 0.2519, 0.3801, 0.7372], ["Si", 0.2184, 0.2496, 0.3009], ["O", 0.1246, 0.8755, 0.1502], ["O", 0.8504, 0.3933, 0.2522], ["Si", 0.3691, 0.3739, 0.9936], ["O", 0.9933, 0.9829, 0.3003], ["Si", 0.8156, 0.7305, 0.2715], ["Si", 0.7782, 0.2561, 0.7028], ["O", 0.897, 0.3134, 0.687], ["O", 0.6696, 0.8092, 0.8206], ["O", 0.6388, 0.3344, 0.4512], ["O", 0.4589, 0.9584, 0.6452], ["Si", 0.5766, 0.6886, 0.2595], ["O", 0.1994, 0.6127, 0.6539], ["Si", 0.1944, 0.9013, 0.0325], ["O", 0.2872, 0.4467, 0.5403], ["Si", 0.1842, 0.3259, 0.849], ["O", 0.7783, 0.8556, 0.0034], ["Si", 0.4199, 0.569, 0.8453], ["Si", 0.2758, 0.5022, 0.6685], ["O", 0.7771, 0.2186, 0.8368], ["O", 0.6981, 0.7143, 0.2034], ["O", 0.7834, 0.026, 0.4345], ["O", 0.305, 0.6283, 0.8863], ["Si", 0.9194, 0.4942, 0.3111], ["Si", 0.4323, 0.1306, 0.2516], ["O", 0.4065, 0.002, 0.286], ["O", 0.0536, 0.3465, 0.8495], ["O", 0.5737, 0.3771, 0.2387], ["O", 0.394, 0.4171, 0.1194], ["O", 0.6765, 0.3398, 0.6713], ["Si", 0.864, 0.0809, 0.5277], ["O", 0.2616, 0.9844, 0.7993], ["O", 0.3197, 0.197, 0.2245], ["O", 0.0452, 0.0549, 0.7867], ["O", 0.0636, 0.4383, 0.6499], ["O", 0.2994, 0.8461, 0.6375], ["O", 0.5152, 0.5853, 0.1965], ["O", 0.9657, 0.4751, 0.436], ["O", 0.3904, 0.62, 0.4697], ["O", 0.024, 0.5215, 0.2255], ["O", 0.5292, 0.6441, 0.8648], ["O", 0.2919, 0.0983, 0.6144], ["Si", 0.8033, 0.967, 0.0775], ["Si", 0.496, 0.1578, 0.0031], ["Si", 0.3265, 0.9851, 0.6756], ["O", 0.9334, 0.9913, 0.6029], ["O", 0.8604, 0.707, 0.8571], ["O", 0.7147, 0.2215, 0.2714], ["O", 0.4948, 0.7964, 0.2479], ["O", 0.7527, 0.9656, 0.2077], ["O", 0.4374, 0.8438, 0.8425], ["Si", 0.553, 0.7762, 0.8801], ["Si", 0.9778, 0.3997, 0.7471], ["Si", 0.43, 0.839, 0.5823], ["Si", 0.1551, 0.5016, 0.2399], ["O", 0.4705, 0.3116, 0.5975], ["O", 0.8447, 0.6073, 0.3148], ["O", 0.1739, 0.7973, 0.9468], ["O", 0.9058, 0.4989, 0.8071], ["O", 0.9185, 0.1811, 0.2231], ["O", 0.9256, 0.7855, 0.2078], ["O", 0.5065, 0.1923, 0.3478], ["O", 0.4419, 0.45, 0.9073], ["O", 0.2067, 0.1931, 0.8442], ["O", 0.3955, 0.2429, 0.9774], ["O", 0.5705, 0.5117, 0.5639], ["Si", 0.738, 0.2003, 0.9677], ["Si", 0.4371, 0.9126, 0.9668], ["Sc", 0.3198, 0.2594, 0.5785], ["Si", 0.9967, 0.9018, 0.1888], ["O", 0.0699, 0.6356, 0.8504], ["O", 0.1183, 0.1614, 0.2939], ["O", 0.6007, 0.945, 0.3692], ["O", 0.7847, 0.8185, 0.3729], ["O", 0.3286, 0.9076, 0.0489], ["O", 0.7841, 0.1524, 0.6133], ["O", 0.7961, 0.2786, 0.064], ["Si", 0.9948, 0.1197, 0.3181], ["Si", 0.1622, 0.0656, 0.8511], ["O", 0.866, 0.9206, 0.8032], ["O", 0.5113, 0.7319, 0.6022], ["Si", 0.6082, 0.2803, 0.3303], ["O", 0.7573, 0.0718, 0.0065], ["Si", 0.9764, 0.9513, 0.7272], ["Si", 0.317, 0.518, 0.4237], ["O", 0.606, 0.2218, 0.9633], ["O", 0.9586, 0.6514, 0.6531], ["O", 0.2582, 0.2616, 0.4291], ["O", 0.3967, 0.5422, 0.7114]]}, "run_times": ["r²SCAN and HSE06 on the channel in our DFT code, 2 runs (3 to 12 atoms): 22 to 28 s each on 16 vCPUs (AMD EPYC, Intel Xeon).", "melt, quench and vibrations of the glass with PET-MAD, 6 runs (115 atoms): 929 to 3,135 s each on 4 vCPUs (AMD EPYC, Intel Xeon).", "r²SCAN relaxation of the glass in our DFT code, 6 runs (115 atoms): 183 to 496 s each on 16 vCPUs (AMD EPYC, Intel Xeon).", "levels of the glass in our DFT code, once with HSE06 and twice with dielectric-dependent PBE0, 6 runs (115 atoms): 244 to 432 s each on 16 vCPUs (AMD EPYC, Intel Xeon).", "melt and quench of the film with PET-MAD, 16 runs (139 atoms): 1,006 to 2,471 s each on 4 vCPUs (AMD EPYC, Intel Xeon).", "relaxation of the sheet on the film with PET-MAD and D3, 16 runs (175 atoms): 314 to 818 s each on 4 vCPUs (AMD EPYC, Intel Xeon).", "r²SCAN+rVV10 relaxation of the stack in our DFT code, 16 runs (175 atoms): 59 to 220 s each on 16 vCPUs (AMD EPYC, Intel Xeon)."]}